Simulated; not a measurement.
{"formula": "LaScRuGe2", "space_group": "I-4m2", "property": "Bader charges", "method": {"name": "r²SCAN, with Bader's analysis of the density", "program": "our DFT code", "known_error": "In our tests on over 100 crystals, our DFT code's and VASP's mean charges of an element differed by 0.01 e in the median, and by about 0.3 e at most, in perchlorates, where our DFT code's match a calculation with all the electrons."}, "notes": ["A Bader charge is not an oxidation state: in a salt it's usually smaller, and in an alloy it also counts how the atoms share the space.", "Our own script averages the atoms' charges, and gives any maximum of the density on a bond between two like atoms of a non-metal or metalloid to those atoms.", "Electrons between the atoms, as in an electride, count as an atom's unless the density has a maximum there."], "values": {"mean_charges_e": {"La": 1.47, "Sc": 1.51, "Ru": -0.92, "Ge": -1.03}, "mean_basin_volumes_Å3": {"La": 22.1, "Sc": 11.0, "Ru": 23.6, "Ge": 22.5}}, "structure": {"cell": {"a": 4.167, "c": 11.715}, "sites": [["La", "2a", 0, 0, 0], ["Sc", "2c", 0, 0.5, 0.25], ["Ru", "2d", 0, 0.5, 0.75], ["Ge", "4e", 0, 0, 0.3894]], "relaxed_in": "r²SCAN", "starting_structure": "a calculated one from the Alexandria database"}, "ground_state": {"method": "r²SCAN", "program": "our DFT code", "energy_above_hull_meV_per_atom": 81, "magnetic_order": "none"}, "run_times": {"this_property": ["Our DFT code, r²SCAN single point with Bader charges (5 atoms, 864 k-points): 27 s on 4 vCPUs (Intel Xeon)."]}}